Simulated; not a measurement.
{"material": "amorphous Ti₀.₈Zr₀.₂O₂ on Si₃Ge", "family": "amorphous insulators on silicon, germanium and other cubic channels", "design": {"channel": "Si3Ge", "host": "Ti", "guest": "Zr", "share": 0.2, "nitrogen": 0}, "what": "one periodic stack of amorphous Ti₀.₈Zr₀.₂O₂ and Si₃Ge(001), with two interfaces", "formula": "Ti32Zr8Ge24O96Si64", "method": "A stack is periodic, with two abrupt interfaces on Si₃Ge(001), and has no native oxide, interlayer, hydrogen or fixed charge. The insulator has just enough extra anions to take the electrons of the faces' cut bonds. The channel is an unstrained, ordered cell of eight atoms, and not a random alloy. The insulator was melted and quenched between the faces by the learned potential PET-MAD, with every mass set to 25 u, under restraints that keep the channel whole, its back bonds free of anions, the anions apart and the film unpolarised. Then r²SCAN relaxed it for up to about eight steps at one k-point, with the channel's inner planes held, and lined up the two sides by the potentials at their atoms. The insulator's edges are medians over 6 cells of the glass alone, which PET-MAD quenched and r²SCAN relaxed. They are from PBE0 with 1/ε∞ of exact exchange, in one snapshot of PET-MAD's zero-point and 300 K vibrations. The channel's edges are HSE06's at r²SCAN's lattice, with the valence edge raised as spin–orbit coupling raises r²SCAN's. The code is our DFT code, but for the channel's lattice and spin–orbit shift and the glass's ε∞, which are VASP's.", "check_against_measurements": {"summary": "This method failed its check, against internal photoemission from one group on 12 channels and photoemission from seven groups on silicon. Between channels, a change in the insulator's conduction edge over the channel's valence edge was 0.68 eV off (root mean square), where 0.5 was allowed and predicting no change gives 0.70. A change of insulator was 0.69 eV off for electrons, against 0.64, and 0.87 for holes, against 0.92. Without silica, both were about twice as far off as predicting no change. Against internal photoemission, the conduction edges of insulators other than silica lay 0.5 eV too low on silicon, on average, and 0.5 eV too high on germanium. Barriers for holes were 0.7 eV too high on average, and Al₂O₃'s and HfO₂'s on silicon 0.9 to 2.3 eV too high. Nine of the alloy channels weren't compared, SiGe among them. The channel's gap, which the barrier for electrons subtracts, is unchecked, as are the density, the permittivity and the bonds.", "properties": {}}, "caveats": ["The potential feels no long-range field, and it sets where the ions near the interface end up, and so the interface's dipole. Melting eight pairs again in r²SCAN moved their mean barriers by up to 0.7 eV, and the standard errors leave that out.", "A stack has a gap if r²SCAN gives it over 0.3 eV at its one k-point. The others are averaged in, and the mean is unsound if they are the majority.", "By our own rule, a cell is partly crystallised if its cations' strongest Bragg peak is over half a perfect crystal's. Glassy ones have 0.15 to 0.4 of it, and some lie between.", "The hybrid's gaps of these glasses can miss those of real films by about 2 eV either way. Silica's is 9.9 eV against a measured 8.9 (Afanas'ev and Stesmans, 2000)."], "against_photoemission": "This very pair wasn't compared. In the check's TiO₂ on Si, the barrier for holes is 1.13 eV above one group's measured value. This design may miss by another amount.", "this_stack": {"electron_barrier_ev": 0.418, "hole_barrier_ev": 3.446, "r2scan_gap_at_one_k_point_ev": 0.154}, "mean_of_all_stacks": {"electron_barrier_ev": 0.273, "hole_barrier_ev": 3.592, "percent_with_a_gap": 50.0}, "partly_crystallised": false, "strongest_bragg_peak_of_the_cations": 0.193, "mean_atom_of_the_channel_faces": {"bonds_to_insulator_anions": 2.062, "bonds_to_insulator_cations": 0.0, "bonds_along_the_face": 0.0, "share_with_under_four_bonds": 0.0}, "largest_force_left_ev_angstrom": 0.148, "quench_ps": 14.1, "structure_from_learned_potential": {"lattice_angstrom": [[10.99, 0.0, 0.0], [0.0, 10.99, 0.0], [0.0, 0.0, 31.225]], "sites_fractional": [["Si", 0.97, 0.9938, 0.4399], ["Si", 0.2664, 0.2776, 0.4462], ["Si", 0.0344, 0.5161, 0.4406], ["Si", 0.2316, 0.7268, 0.4426], ["Si", 0.5293, 0.0259, 0.4464], ["Si", 0.7426, 0.2248, 0.4347], ["Si", 0.4755, 0.474, 0.4372], ["Si", 0.7832, 0.7732, 0.4466], ["Ge", 0.1307, 0.3729, 0.3952], ["Si", 0.3758, 0.1271, 0.4033], ["Ge", 0.1206, 0.8746, 0.4012], ["Si", 0.3732, 0.6248, 0.3969], ["Ge", 0.6236, 0.3696, 0.3958], ["Si", 0.8743, 0.12, 0.3898], ["Ge", 0.6238, 0.8677, 0.4027], ["Si", 0.884, 0.6286, 0.4007], ["Si", 0.0017, 0.2501, 0.3513], ["Ge", 0.251, 0.0015, 0.356], ["Si", 0.0008, 0.7508, 0.3532], ["Ge", 0.253, 0.5017, 0.3505], ["Si", 0.4955, 0.2448, 0.3529], ["Ge", 0.7422, 0.9925, 0.3511], ["Si", 0.4999, 0.7492, 0.3543], ["Ge", 0.7536, 0.504, 0.3544], ["Si", 0.1236, 0.1264, 0.308], ["Si", 0.3764, 0.3736, 0.308], ["Si", 0.1236, 0.6264, 0.308], ["Si", 0.3764, 0.8736, 0.308], ["Si", 0.6236, 0.1264, 0.308], ["Si", 0.8764, 0.3736, 0.308], ["Si", 0.6236, 0.6264, 0.308], ["Si", 0.8764, 0.8736, 0.308], ["Si", 0.9986, 0.0014, 0.2649], ["Si", 0.2514, 0.2486, 0.2649], ["Si", 0.9986, 0.5014, 0.2649], ["Si", 0.2514, 0.7486, 0.2649], ["Si", 0.4986, 0.0014, 0.2649], ["Si", 0.7514, 0.2486, 0.2649], ["Si", 0.4986, 0.5014, 0.2649], ["Si", 0.7514, 0.7486, 0.2649], ["Ge", 0.1236, 0.3736, 0.221], ["Si", 0.3764, 0.1264, 0.221], ["Ge", 0.1236, 0.8736, 0.221], ["Si", 0.3764, 0.6264, 0.221], ["Ge", 0.6236, 0.3736, 0.221], ["Si", 0.8764, 0.1264, 0.221], ["Ge", 0.6236, 0.8736, 0.221], ["Si", 0.8764, 0.6264, 0.221], ["Si", 0.9986, 0.2486, 0.176], ["Ge", 0.2514, 0.0014, 0.176], ["Si", 0.9986, 0.7486, 0.176], ["Ge", 0.2514, 0.5014, 0.176], ["Si", 0.4986, 0.2486, 0.176], ["Ge", 0.7514, 0.0014, 0.176], ["Si", 0.4986, 0.7486, 0.176], ["Ge", 0.7514, 0.5014, 0.176], ["Si", 0.1236, 0.1264, 0.132], ["Si", 0.3764, 0.3736, 0.132], ["Si", 0.1236, 0.6264, 0.132], ["Si", 0.3764, 0.8736, 0.132], ["Si", 0.6236, 0.1264, 0.132], ["Si", 0.8764, 0.3736, 0.132], ["Si", 0.6236, 0.6264, 0.132], ["Si", 0.8764, 0.8736, 0.132], ["Si", 0.0013, 0.9984, 0.0882], ["Si", 0.2497, 0.2503, 0.0878], ["Si", 0.9987, 0.5043, 0.0885], ["Si", 0.2499, 0.7464, 0.0881], ["Si", 0.4971, 0.0072, 0.0899], ["Si", 0.7521, 0.2425, 0.0895], ["Si", 0.5012, 0.4993, 0.0878], ["Si", 0.7519, 0.7486, 0.0876], ["Ge", 0.1152, 0.3691, 0.0437], ["Si", 0.385, 0.1358, 0.0441], ["Ge", 0.1087, 0.8565, 0.0429], ["Si", 0.3787, 0.6271, 0.0436], ["Ge", 0.6224, 0.3603, 0.0456], ["Si", 0.8806, 0.1265, 0.0446], ["Ge", 0.6219, 0.8841, 0.0468], ["Si", 0.8922, 0.6401, 0.0439], ["Si", 0.9746, 0.265, 0.9971], ["Ge", 0.2637, 0.9874, 0.0087], ["Si", 0.9711, 0.8047, 0.9797], ["Ge", 0.2602, 0.4827, 0.0011], ["Si", 0.4808, 0.2729, 0.9934], ["Ge", 0.7598, 0.9971, 0.9982], ["Si", 0.4846, 0.7769, 0.0039], ["Ge", 0.7785, 0.4784, 0.0108], ["O", 0.9011, 0.7353, 0.8541], ["O", 0.2516, 0.0303, 0.9527], ["O", 0.4734, 0.7106, 0.647], ["O", 0.7726, 0.6325, 0.9045], ["O", 0.5765, 0.0314, 0.6002], ["O", 0.535, 0.5829, 0.7848], ["O", 0.8353, 0.0199, 0.7965], ["Ti", 0.2867, 0.8629, 0.5373], ["O", 0.3794, 0.792, 0.8273], ["O", 0.4162, 0.8577, 0.5761], ["O", 0.9829, 0.6826, 0.95], ["Ti", 0.3783, 0.6701, 0.7802], ["Ti", 0.6558, 0.58, 0.5165], ["O", 0.2236, 0.3875, 0.6834], ["O", 0.9568, 0.716, 0.6365], ["O", 0.7394, 0.2772, 0.6021], ["Ti", 0.6515, 0.6653, 0.7472], ["O", 0.0013, 0.4258, 0.4796], ["O", 0.7477, 0.719, 0.7869], ["Ti", 0.8484, 0.0262, 0.7203], ["O", 0.1332, 0.6201, 0.4563], ["Ti", 0.7019, 0.3764, 0.6449], ["Ti", 0.7608, 0.2884, 0.5414], ["O", 0.9359, 0.932, 0.5907], ["O", 0.8328, 0.2166, 0.8658], ["O", 0.1673, 0.7854, 0.5635], ["Ti", 0.5306, 0.9488, 0.7352], ["O", 0.5506, 0.5321, 0.4762], ["Ti", 0.6246, 0.4272, 0.7908], ["Zr", 0.4956, 0.5571, 0.6146], ["O", 0.1664, 0.1609, 0.7159], ["O", 0.344, 0.4658, 0.6023], ["O", 0.0443, 0.87, 0.8163], ["O", 0.1981, 0.2501, 0.4931], ["O", 0.8581, 0.1864, 0.74], ["O", 0.6015, 0.2623, 0.526], ["Ti", 0.6176, 0.6196, 0.929], ["Zr", 0.0841, 0.0539, 0.9177], ["Ti", 0.3592, 0.3842, 0.8099], ["Zr", 0.5098, 0.2725, 0.7105], ["Ti", 0.3392, 0.7599, 0.6858], ["O", 0.0301, 0.1908, 0.8022], ["O", 0.7102, 0.8689, 0.8506], ["O", 0.1291, 0.6582, 0.8712], ["O", 0.3349, 0.7276, 0.9167], ["Ti", 0.3015, 0.3367, 0.6344], ["O", 0.7307, 0.7064, 0.6983], ["Ti", 0.1325, 0.8995, 0.7594], ["Ti", 0.5206, 0.8825, 0.6189], ["O", 0.5958, 0.137, 0.8629], ["Ti", 0.8094, 0.3933, 0.8606], ["O", 0.8759, 0.3687, 0.983], ["O", 0.8324, 0.8546, 0.9844], ["O", 0.5717, 0.7039, 0.8699], ["O", 0.4453, 0.386, 0.758], ["O", 0.5216, 0.3678, 0.8376], ["Ti", 0.1442, 0.3194, 0.7286], ["Zr", 0.0815, 0.8399, 0.6159], ["Ti", 0.831, 0.3609, 0.7254], ["O", 0.9939, 0.3828, 0.7345], ["O", 0.3872, 0.2064, 0.6634], ["O", 0.5324, 0.9742, 0.7991], ["O", 0.9911, 0.9373, 0.7303], ["O", 0.2035, 0.9111, 0.8836], ["O", 0.7394, 0.0941, 0.5471], ["Zr", 0.7841, 0.0099, 0.6034], ["O", 0.5086, 0.7805, 0.7456], ["Ti", 0.7292, 0.6929, 0.8475], ["O", 0.6882, 0.5398, 0.6225], ["O", 0.8173, 0.2633, 0.478], ["O", 0.028, 0.1894, 0.9572], ["Zr", 0.2816, 0.0548, 0.6814], ["O", 0.5227, 0.4038, 0.6571], ["Ti", 0.8815, 0.9111, 0.839], ["O", 0.6836, 0.3538, 0.901], ["O", 0.6947, 0.8373, 0.6159], ["Zr", 0.7851, 0.6896, 0.6404], ["Ti", 0.5646, 0.1084, 0.5419], ["Ti", 0.9582, 0.6317, 0.8953], ["O", 0.4542, 0.1036, 0.7348], ["O", 0.8365, 0.0482, 0.6644], ["O", 0.0446, 0.9097, 0.9554], ["O", 0.6139, 0.2444, 0.7744], ["O", 0.3727, 0.3789, 0.4558], ["O", 0.3739, 0.3719, 0.9865], ["Ti", 0.7011, 0.1816, 0.9039], ["Zr", 0.2882, 0.5636, 0.8946], ["O", 0.5588, 0.7436, 0.9607], ["O", 0.3322, 0.6363, 0.7261], ["O", 0.2144, 0.3284, 0.7846], ["O", 0.7391, 0.7092, 0.4908], ["O", 0.2161, 0.7413, 0.6533], ["O", 0.3288, 0.3747, 0.8792], ["Ti", 0.3306, 0.8894, 0.9223], ["O", 0.521, 0.2425, 0.9435], ["O", 0.2625, 0.8971, 0.7192], ["O", 0.7515, 0.4561, 0.5344], ["O", 0.2109, 0.0109, 0.7928], ["O", 0.8753, 0.8876, 0.4577], ["O", 0.9446, 0.258, 0.5455], ["O", 0.2248, 0.0157, 0.538], ["O", 0.3789, 0.8743, 0.9867], ["O", 0.4468, 0.9289, 0.6724], ["O", 0.1768, 0.9868, 0.6386], ["Ti", 0.1795, 0.7957, 0.8395], ["O", 0.3709, 0.1959, 0.8184], ["O", 0.6752, 0.53, 0.9712], ["O", 0.3222, 0.5472, 0.8217], ["O", 0.6416, 0.1232, 0.4478], ["O", 0.2117, 0.5188, 0.9485], ["O", 0.6849, 0.2727, 0.6938], ["O", 0.9356, 0.9979, 0.8813], ["O", 0.8431, 0.4259, 0.6729], ["Ti", 0.5241, 0.1425, 0.8084], ["O", 0.9425, 0.47, 0.8811], ["Ti", 0.4865, 0.3598, 0.897], ["Ti", 0.9918, 0.2586, 0.4936], ["Ti", 0.5254, 0.8614, 0.8488], ["O", 0.4792, 0.517, 0.9145], ["O", 0.7041, 0.4849, 0.7416], ["O", 0.8088, 0.3482, 0.7995], ["Ti", 0.2517, 0.1753, 0.548], ["O", 0.166, 0.1535, 0.8711], ["O", 0.2053, 0.2478, 0.5993], ["O", 0.7313, 0.0797, 0.9493], ["O", 0.5034, 0.0067, 0.4977], ["O", 0.7108, 0.5151, 0.8352], ["O", 0.4652, 0.9399, 0.8939], ["O", 0.5522, 0.621, 0.5585], ["O", 0.2026, 0.7492, 0.7819], ["Ti", 0.874, 0.183, 0.8027], ["O", 0.4067, 0.1748, 0.5564], ["Ti", 0.1942, 0.1606, 0.8163], ["O", 0.6849, 0.9663, 0.7252], ["O", 0.0093, 0.0942, 0.4751], ["O", 0.2956, 0.79, 0.4837]]}, "structure_after_r2scan": {"lattice_angstrom": [[10.99, 0.0, 0.0], [0.0, 10.99, 0.0], [0.0, 0.0, 31.225]], "sites_fractional": [["Si", 0.9703, 0.9963, 0.4374], ["Si", 0.2697, 0.2808, 0.4428], ["Si", 0.0357, 0.519, 0.439], ["Si", 0.2311, 0.7295, 0.4409], ["Si", 0.5308, 0.0303, 0.4437], ["Si", 0.7433, 0.2272, 0.4326], ["Si", 0.4771, 0.4777, 0.4367], ["Si", 0.786, 0.7758, 0.4441], ["Ge", 0.1298, 0.3749, 0.3941], ["Si", 0.3777, 0.1295, 0.4019], ["Ge", 0.1216, 0.8773, 0.4002], ["Si", 0.3751, 0.628, 0.3969], ["Ge", 0.6247, 0.3737, 0.3957], ["Si", 0.8745, 0.122, 0.3883], ["Ge", 0.6236, 0.8686, 0.4025], ["Si", 0.8854, 0.6304, 0.3999], ["Si", 0.0024, 0.2509, 0.3502], ["Ge", 0.2526, 0.0031, 0.3548], ["Si", 0.0019, 0.7518, 0.3525], ["Ge", 0.2552, 0.5038, 0.3501], ["Si", 0.4978, 0.2474, 0.3523], ["Ge", 0.7421, 0.9929, 0.3505], ["Si", 0.5007, 0.7502, 0.3534], ["Ge", 0.7553, 0.5061, 0.3536], ["Si", 0.1236, 0.1264, 0.308], ["Si", 0.3764, 0.3736, 0.308], ["Si", 0.1236, 0.6264, 0.308], ["Si", 0.3764, 0.8736, 0.308], ["Si", 0.6236, 0.1264, 0.308], ["Si", 0.8764, 0.3736, 0.308], ["Si", 0.6236, 0.6264, 0.308], ["Si", 0.8764, 0.8736, 0.308], ["Si", 0.9986, 0.0014, 0.2649], ["Si", 0.2514, 0.2486, 0.2649], ["Si", 0.9986, 0.5014, 0.2649], ["Si", 0.2514, 0.7486, 0.2649], ["Si", 0.4986, 0.0014, 0.2649], ["Si", 0.7514, 0.2486, 0.2649], ["Si", 0.4986, 0.5014, 0.2649], ["Si", 0.7514, 0.7486, 0.2649], ["Ge", 0.1236, 0.3736, 0.221], ["Si", 0.3764, 0.1264, 0.221], ["Ge", 0.1236, 0.8736, 0.221], ["Si", 0.3764, 0.6264, 0.221], ["Ge", 0.6236, 0.3736, 0.221], ["Si", 0.8764, 0.1264, 0.221], ["Ge", 0.6236, 0.8736, 0.221], ["Si", 0.8764, 0.6264, 0.221], ["Si", 0.9986, 0.2486, 0.176], ["Ge", 0.2514, 0.0014, 0.176], ["Si", 0.9986, 0.7486, 0.176], ["Ge", 0.2514, 0.5014, 0.176], ["Si", 0.4986, 0.2486, 0.176], ["Ge", 0.7514, 0.0014, 0.176], ["Si", 0.4986, 0.7486, 0.176], ["Ge", 0.7514, 0.5014, 0.176], ["Si", 0.1236, 0.1264, 0.132], ["Si", 0.3764, 0.3736, 0.132], ["Si", 0.1236, 0.6264, 0.132], ["Si", 0.3764, 0.8736, 0.132], ["Si", 0.6236, 0.1264, 0.132], ["Si", 0.8764, 0.3736, 0.132], ["Si", 0.6236, 0.6264, 0.132], ["Si", 0.8764, 0.8736, 0.132], ["Si", 0.0013, 0.9995, 0.0884], ["Si", 0.2498, 0.2497, 0.0874], ["Si", 0.9979, 0.5043, 0.0889], ["Si", 0.248, 0.748, 0.0876], ["Si", 0.4975, 0.0063, 0.0897], ["Si", 0.7513, 0.2431, 0.09], ["Si", 0.5003, 0.5007, 0.0889], ["Si", 0.7518, 0.7471, 0.0879], ["Ge", 0.1154, 0.371, 0.0435], ["Si", 0.3869, 0.1354, 0.0431], ["Ge", 0.1131, 0.8653, 0.0417], ["Si", 0.3786, 0.6278, 0.0442], ["Ge", 0.6236, 0.3657, 0.0469], ["Si", 0.8799, 0.1268, 0.0452], ["Ge", 0.619, 0.8805, 0.0462], ["Si", 0.8944, 0.6428, 0.0438], ["Si", 0.9725, 0.267, 0.9984], ["Ge", 0.2695, 0.9878, 0.0058], ["Si", 0.9769, 0.8144, 0.9831], ["Ge", 0.2634, 0.484, 0.0025], ["Si", 0.4838, 0.2796, 0.9967], ["Ge", 0.76, 0.9948, 0.0004], ["Si", 0.4806, 0.7751, 0.0026], ["Ge", 0.7804, 0.4813, 0.0128], ["O", 0.9327, 0.7524, 0.861], ["O", 0.2516, 0.0254, 0.9493], ["O", 0.4845, 0.722, 0.6462], ["O", 0.7867, 0.6459, 0.9082], ["O", 0.5792, 0.045, 0.5966], ["O", 0.55, 0.5885, 0.7785], ["O", 0.8411, 0.0379, 0.7945], ["Ti", 0.2867, 0.8697, 0.5357], ["O", 0.4443, 0.8168, 0.8152], ["O", 0.4243, 0.8624, 0.5707], ["O", 0.0015, 0.6891, 0.9546], ["Ti", 0.3908, 0.6864, 0.783], ["Ti", 0.6606, 0.5843, 0.5151], ["O", 0.2086, 0.4153, 0.6771], ["O", 0.9666, 0.7407, 0.6369], ["O", 0.751, 0.2754, 0.6014], ["Ti", 0.6722, 0.6896, 0.7479], ["O", 0.0033, 0.4294, 0.4785], ["O", 0.7585, 0.7398, 0.7922], ["Ti", 0.8694, 0.0555, 0.719], ["O", 0.1344, 0.6224, 0.4552], ["Ti", 0.7247, 0.3861, 0.643], ["Ti", 0.7656, 0.2907, 0.5385], ["O", 0.9386, 0.9567, 0.5915], ["O", 0.8208, 0.222, 0.8716], ["O", 0.1698, 0.7988, 0.5653], ["Ti", 0.5629, 0.9752, 0.7436], ["O", 0.549, 0.5347, 0.4772], ["Ti", 0.6531, 0.4511, 0.7933], ["Zr", 0.5123, 0.5674, 0.6151], ["O", 0.1877, 0.1934, 0.7191], ["O", 0.3609, 0.4742, 0.6033], ["O", 0.0214, 0.8677, 0.8032], ["O", 0.2005, 0.2518, 0.4896], ["O", 0.8751, 0.2101, 0.7436], ["O", 0.6051, 0.269, 0.523], ["Ti", 0.6216, 0.6184, 0.9294], ["Zr", 0.0845, 0.0635, 0.9184], ["Ti", 0.365, 0.3997, 0.8017], ["Zr", 0.5192, 0.2893, 0.7056], ["Ti", 0.3501, 0.7855, 0.6839], ["O", 0.0313, 0.2201, 0.8143], ["O", 0.7286, 0.8887, 0.8559], ["O", 0.1274, 0.6353, 0.8726], ["O", 0.3436, 0.728, 0.9085], ["Ti", 0.2856, 0.3523, 0.6302], ["O", 0.7608, 0.7179, 0.7008], ["Ti", 0.1422, 0.9184, 0.7606], ["Ti", 0.5224, 0.8944, 0.6146], ["O", 0.5729, 0.1796, 0.8719], ["Ti", 0.8137, 0.3992, 0.8678], ["O", 0.8701, 0.3671, 0.9835], ["O", 0.8331, 0.8539, 0.9858], ["O", 0.5911, 0.7208, 0.8715], ["O", 0.4073, 0.3919, 0.7457], ["O", 0.5284, 0.38, 0.8331], ["Ti", 0.1666, 0.3509, 0.7289], ["Zr", 0.0858, 0.8673, 0.6161], ["Ti", 0.8512, 0.379, 0.7233], ["O", 0.0117, 0.401, 0.7368], ["O", 0.3822, 0.2352, 0.6599], ["O", 0.5676, 0.0207, 0.803], ["O", 0.0141, 0.9692, 0.7267], ["O", 0.1875, 0.8956, 0.8802], ["O", 0.7423, 0.1017, 0.5439], ["Zr", 0.787, 0.0379, 0.6032], ["O", 0.5444, 0.8075, 0.739], ["Ti", 0.7477, 0.7093, 0.8532], ["O", 0.7092, 0.5554, 0.6237], ["O", 0.8193, 0.2689, 0.4756], ["O", 0.0276, 0.1979, 0.9567], ["Zr", 0.2927, 0.0739, 0.6824], ["O", 0.5508, 0.4169, 0.6558], ["Ti", 0.8869, 0.9279, 0.8353], ["O", 0.6858, 0.3752, 0.9052], ["O", 0.7028, 0.8613, 0.6185], ["Zr", 0.7957, 0.7128, 0.6403], ["Ti", 0.5651, 0.1156, 0.5384], ["Ti", 0.9667, 0.6307, 0.9028], ["O", 0.475, 0.1087, 0.7231], ["O", 0.8516, 0.0809, 0.6638], ["O", 0.0298, 0.9235, 0.9528], ["O", 0.6097, 0.2782, 0.7698], ["O", 0.3733, 0.3829, 0.4545], ["O", 0.3759, 0.3743, 0.986], ["Ti", 0.6937, 0.1986, 0.9128], ["Zr", 0.292, 0.5579, 0.8944], ["O", 0.5553, 0.7401, 0.9595], ["O", 0.3435, 0.6708, 0.7288], ["O", 0.2081, 0.3547, 0.7914], ["O", 0.7427, 0.7107, 0.4886], ["O", 0.2237, 0.7666, 0.6537], ["O", 0.3364, 0.3735, 0.8779], ["Ti", 0.3268, 0.8862, 0.9169], ["O", 0.5349, 0.2532, 0.9474], ["O", 0.2764, 0.9166, 0.722], ["O", 0.7541, 0.459, 0.5337], ["O", 0.196, 0.038, 0.793], ["O", 0.8761, 0.891, 0.4561], ["O", 0.9466, 0.2596, 0.5429], ["O", 0.2255, 0.0229, 0.5376], ["O", 0.3732, 0.8664, 0.9823], ["O", 0.4293, 0.9421, 0.6607], ["O", 0.1777, 0.0135, 0.6415], ["Ti", 0.123, 0.7843, 0.8422], ["O", 0.3765, 0.2118, 0.8101], ["O", 0.6788, 0.5343, 0.9719], ["O", 0.3399, 0.5609, 0.8207], ["O", 0.6453, 0.1246, 0.4471], ["O", 0.2204, 0.5248, 0.9495], ["O", 0.7024, 0.2914, 0.6934], ["O", 0.9558, 0.0212, 0.8726], ["O", 0.8695, 0.4299, 0.6697], ["Ti", 0.5366, 0.1888, 0.8131], ["O", 0.947, 0.4667, 0.8902], ["Ti", 0.4908, 0.3574, 0.8953], ["Ti", 0.9945, 0.2617, 0.4908], ["Ti", 0.551, 0.8846, 0.8502], ["O", 0.4853, 0.5179, 0.9116], ["O", 0.7382, 0.5022, 0.7444], ["O", 0.8066, 0.3548, 0.807], ["Ti", 0.2543, 0.1839, 0.5443], ["O", 0.1931, 0.1557, 0.8743], ["O", 0.1976, 0.2649, 0.5921], ["O", 0.7296, 0.0799, 0.9506], ["O", 0.5023, 0.0127, 0.4952], ["O", 0.7276, 0.5336, 0.8391], ["O", 0.4614, 0.9504, 0.8921], ["O", 0.5681, 0.6323, 0.5595], ["O", 0.2199, 0.7703, 0.7951], ["Ti", 0.8792, 0.1977, 0.8073], ["O", 0.4091, 0.1854, 0.5533], ["Ti", 0.1977, 0.1847, 0.8201], ["O", 0.7103, 0.9902, 0.7251], ["O", 0.0113, 0.0976, 0.4724], ["O", 0.2912, 0.7949, 0.4828]]}, "definitions": "The barrier for holes is the channel's valence edge less the insulator's, and that for electrons is the insulator's conduction edge less the channel's. By our own rule, the glass's valence edge passes over one filled level for every 20 anions, which in oxides usually puts it 0.2 to 0.7 eV under the highest, and with nitrogen can put it further. Its conduction edge passes over up to as many empty levels that are spread over fewer than ten atoms.", "run_times": ["r²SCAN and HSE06 on the channel's crystal in our DFT code (8 atoms): 120 s on 16 vCPUs (Intel Xeon).", "melt, quench and vibrations of the glass with PET-MAD, 6 runs (105 atoms): 916 to 2,461 s each on 4 vCPUs (AMD EPYC, Intel Xeon).", "r²SCAN relaxation of the glass in our DFT code, 6 runs (105 atoms): 199 to 940 s each on 16 vCPUs (AMD EPYC, Intel Xeon).", "levels of the glass in our DFT code, once with HSE06 and twice with dielectric-dependent PBE0, 6 runs (105 atoms): 274 to 733 s each on 16 vCPUs (AMD EPYC, Intel Xeon).", "melt and quench of the insulator on the channel with PET-MAD, 10 runs (224 atoms): 690 to 1,051 s each on 16 vCPUs (AMD EPYC, Intel Xeon).", "r²SCAN relaxation of the stack in our DFT code, 10 runs (224 atoms): 220 to 467 s each on 16 vCPUs (AMD EPYC, Intel Xeon)."]}